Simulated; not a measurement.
{"series": "N atoms in place of O in amorphous In–Ga oxide (In:Ga = 1:2)", "what_changes": "the site, named by the metals about the O that was taken out", "about": "These values are gathered from the members' own records, and the series may have further members that aren't given here. A pair of members is compared in the methods that have both. The methods disagree on it if two put it in opposite orders, each by more than any stated margin, and it's otherwise too close to tell if one is within that margin. Signs are counted likewise. A percentage is null where the mean size is within the margin. Agreement between methods doesn't show that they're right.", "quantities": [{"quantity": "the level (+1/−1) from the conduction edge, in eV", "methods_and_checks": ["Plane-wave PAW DFT in our DFT code, in periodic amorphous cells of about 72 metal atoms that a learned potential quenched and r²SCAN relaxed. r²SCAN found the structures, and the hybrids are single points there. DD-PBE0 has 1/ε∞ of exact exchange, and HISS is a double range-separated hybrid. Each site is an O that was chosen at random, apart from its cell's others. \"HSE06, relaxed\" is no single point, but has each structure converged again in HSE06. At each charge DFT relaxed starting structures about the site. Where a first round of those gave a form of the wanted sort, with an even number of electrons, a learned potential proposed more. The lowest form of that sort was taken, which needn't be the lowest in the cell. Where hops were searched, it then settled, step by step, into any lower minimum that it reaches with its charge kept, either over less than 0.2 eV or, if that minimum is no hop away, by a way no higher than its lowest hop. The film wasn't annealed about it. At −1 it's the ion N³⁻ at the chosen O's site, or within 2.5 Å of it. At 0 that N has one hole, and at +1 it's bonded to a neighbouring O, wherever the two then lie. A lone N with two holes, or one that is bonded to several O, wasn't searched. A single hole counts as trapped if two atoms have at least 0.45 of its spin in r²SCAN, by Hirshfeld's moments. r²SCAN tends to spread a hole, and to distort the film too little about it. It may find none where a hybrid would, and the hybrids' single points may bind one too weakly. That, or a missed form, would make the correlation energy U too low. A formation energy has the Fermi level at the same method's conduction edge, counts N from ½N₂ and O from ½O₂ at rest, and has Kumagai and Oba's correction for a charge's images. A level (q/q′) is the Fermi level at which those charges' lowest forms tie. Unless they say otherwise, levels are counted from the same method's conduction edge in the perfect cell, with its atoms at rest, so a positive one is in the band. The valence edge is that cell's highest filled level, and a level under it means that the holes would rather be in the band. Two charges' forms may lie at different places, and what is calculated from both then includes the energy of that move. A site that has no such form, as one that traps nothing, has no value. At 30 sites of ten such defects in three compositions, r²SCAN's search was repeated with up to twice the starts and other random shakes. Of their 55 forms, 51 kept their energy within 0.05 eV. The other four differed by 0.3 to 0.5 eV (20 to 35% of r²SCAN's mean gap), two each way, so a search can miss a lower form. In cells four times as large, relaxed again in r²SCAN at the lower cutoff and with no new search, 55 formation energies moved by 0.13 eV, and 39 levels by 0.12 (root mean squares; both about 9% of that gap). Those of charged added O, of two holes and of two trapped electrons moved by up to 0.5. At the same structures, 16 r²SCAN levels differed in VASP by 0.04 eV, and 47 formation energies by 0.08 (root mean squares; 3 and 6% of that gap). From each method's conduction edge, 27 two-electron levels of added O, and of N, F or Cl in an O's place, lay on average 0.60 eV higher in r²SCAN than in the RPA with G₀W₀'s edge, and 0.42 higher in HSE06 (20 and 14% of G₀W₀'s gap). DD-PBE0's and HISS's differed from the RPA's by 2 and 4% of it (root mean squares). No energy or level of this defect in an amorphous film was compared with a measurement, so those and their trends with composition are unchecked. In crystals, the enthalpies of making Zn₃N₂, GaN and InN from their metals' oxides and N₂, with O₂ given off, were compared with measured ones, at 298 K and with r²SCAN's harmonic modes. HSE06's were 8% too low (0.39 eV for each N; a root mean square), which misses our bar of 0.2 eV, DD-PBE0's 8%, r²SCAN's 6% and HISS's 3%. HSE06's changes between metals were off by 22% of the measured changes, within our bar of 50%. In crystalline ZnO, the (0/−1) level's depth under the conduction edge was compared with a measured optical threshold. HSE06's was 45% too shallow (0.95 eV), which misses our bar of 0.3 eV, r²SCAN's 72%, DD-PBE0's 30% and HISS's 27%, though a threshold can overstate a level's depth. There HSE06 puts most of the neutral form's hole on N, as is observed. The level's change between oxides is unchecked. HSE06's gap of amorphous InGaZnO₄ is 21% under measured ones, and DD-PBE0's and HISS's are 8 to 9% over."], "members": [{"member": "cell 1, site 140 (In2Ga2)", "r²SCAN": -0.65, "HSE06": -0.84, "DD-PBE0": -1.28, "HISS": -1.25, "HSE06, relaxed": -0.86}, {"member": "cell 1, site 165 (InGa2)", "r²SCAN": -0.74, "HSE06": -0.85, "DD-PBE0": -1.26, "HISS": -1.12, "HSE06, relaxed": -0.84}, {"member": "cell 2, site 164 (In2Ga)", "r²SCAN": -0.77, "HSE06": -0.9, "DD-PBE0": -1.34, "HISS": -1.28, "HSE06, relaxed": -0.91}, {"member": "cell 2, site 166 (Ga4)", "r²SCAN": -0.87, "HSE06": -1.05, "DD-PBE0": -1.48, "HISS": -1.45, "HSE06, relaxed": -1.06}, {"member": "cell 3, site 164 (InGa2)", "note": "Its charges' forms lie 2.4 Å apart.", "r²SCAN": -0.79, "HSE06": -0.98, "DD-PBE0": -1.41, "HISS": -1.39, "HSE06, relaxed": -1.01}, {"member": "cell 3, site 99 (Ga3)", "r²SCAN": -0.9, "HSE06": -1.09, "DD-PBE0": -1.55, "HISS": -1.6, "HSE06, relaxed": -1.12}, {"member": "cell 4, site 120 (Ga3)", "r²SCAN": -0.69, "HSE06": -0.84, "DD-PBE0": -1.27, "HISS": -1.19, "HSE06, relaxed": -0.86}, {"member": "cell 4, site 93 (InGa3)", "r²SCAN": -0.57, "HSE06": -0.75, "DD-PBE0": -1.18, "HISS": -1.16}, {"member": "cell 5, site 73 (In2Ga)", "r²SCAN": -0.72, "HSE06": -0.94, "DD-PBE0": -1.39, "HISS": -1.38, "HSE06, relaxed": -0.98}, {"member": "cell 5, site 87 (In2Ga2)", "r²SCAN": -1.2, "HSE06": -1.43, "DD-PBE0": -1.89, "HISS": -1.94, "HSE06, relaxed": -1.45}, {"member": "cell 6, site 160 (InGa3)", "r²SCAN": -1.3, "HSE06": -1.47, "DD-PBE0": -1.92, "HISS": -1.91, "HSE06, relaxed": -1.5}, {"member": "cell 6, site 92 (Ga2)", "r²SCAN": -0.78, "HSE06": -0.9, "DD-PBE0": -1.32, "HISS": -1.2, "HSE06, relaxed": -0.93}, {"member": "cell 7, site 105 (Ga3)", "r²SCAN": -0.92, "HSE06": -1.09, "DD-PBE0": -1.53, "HISS": -1.48, "HSE06, relaxed": -1.13}, {"member": "cell 7, site 131 (InGa2)", "r²SCAN": -0.73, "HSE06": -0.95, "DD-PBE0": -1.42, "HISS": -1.47, "HSE06, relaxed": -0.98}, {"member": "cell 8, site 115 (In2Ga)", "r²SCAN": -0.96, "HSE06": -1.22, "DD-PBE0": -1.7, "HISS": -1.75, "HSE06, relaxed": -1.24}, {"member": "cell 8, site 95 (In2Ga)", "r²SCAN": -1.03, "HSE06": -1.21, "DD-PBE0": -1.64, "HISS": -1.58, "HSE06, relaxed": -1.24}], "agreement": {"margin": 0.05, "all methods": {"on_each_member's_sign": {"agree": 16, "disagree": 0}, "on_each_pair's_order": {"agree": 83, "disagree": 4, "too_close_to_tell": 33}}, "HSE06 against r²SCAN": {"on_each_member's_sign": {"agree": 16, "disagree": 0}, "on_each_pair's_order": {"agree": 94, "disagree": 0, "too_close_to_tell": 26}, "mean_difference": -0.181, "mean_absolute_difference_as_percent_of_the_mean_size": 21.2, "mean_absolute_difference_in_changes_between_members_as_percent_of_their_mean_size": 21.1}, "DD-PBE0 against r²SCAN": {"on_each_member's_sign": {"agree": 16, "disagree": 0}, "on_each_pair's_order": {"agree": 92, "disagree": 2, "too_close_to_tell": 26}, "mean_difference": -0.622, "mean_absolute_difference_as_percent_of_the_mean_size": 73.1, "mean_absolute_difference_in_changes_between_members_as_percent_of_their_mean_size": 29.5}, "HISS against r²SCAN": {"on_each_member's_sign": {"agree": 16, "disagree": 0}, "on_each_pair's_order": {"agree": 85, "disagree": 4, "too_close_to_tell": 31}, "mean_difference": -0.596, "mean_absolute_difference_as_percent_of_the_mean_size": 70.0, "mean_absolute_difference_in_changes_between_members_as_percent_of_their_mean_size": 59.6}, "HSE06, relaxed against r²SCAN": {"on_each_member's_sign": {"agree": 15, "disagree": 0}, "on_each_pair's_order": {"agree": 76, "disagree": 0, "too_close_to_tell": 29}, "mean_difference": -0.204, "mean_absolute_difference_as_percent_of_the_mean_size": 23.4, "mean_absolute_difference_in_changes_between_members_as_percent_of_their_mean_size": 26.7}}}, {"quantity": "the level (+1/0) from the conduction edge, in eV", "methods_and_checks": ["Plane-wave PAW DFT in our DFT code, in periodic amorphous cells of about 72 metal atoms that a learned potential quenched and r²SCAN relaxed. r²SCAN found the structures, and the hybrids are single points there. DD-PBE0 has 1/ε∞ of exact exchange, and HISS is a double range-separated hybrid. Each site is an O that was chosen at random, apart from its cell's others. \"HSE06, relaxed\" is no single point, but has each structure converged again in HSE06. At each charge DFT relaxed starting structures about the site. Where a first round of those gave a form of the wanted sort, with an even number of electrons, a learned potential proposed more. The lowest form of that sort was taken, which needn't be the lowest in the cell. Where hops were searched, it then settled, step by step, into any lower minimum that it reaches with its charge kept, either over less than 0.2 eV or, if that minimum is no hop away, by a way no higher than its lowest hop. The film wasn't annealed about it. At −1 it's the ion N³⁻ at the chosen O's site, or within 2.5 Å of it. At 0 that N has one hole, and at +1 it's bonded to a neighbouring O, wherever the two then lie. A lone N with two holes, or one that is bonded to several O, wasn't searched. A single hole counts as trapped if two atoms have at least 0.45 of its spin in r²SCAN, by Hirshfeld's moments. r²SCAN tends to spread a hole, and to distort the film too little about it. It may find none where a hybrid would, and the hybrids' single points may bind one too weakly. That, or a missed form, would make the correlation energy U too low. A formation energy has the Fermi level at the same method's conduction edge, counts N from ½N₂ and O from ½O₂ at rest, and has Kumagai and Oba's correction for a charge's images. A level (q/q′) is the Fermi level at which those charges' lowest forms tie. Unless they say otherwise, levels are counted from the same method's conduction edge in the perfect cell, with its atoms at rest, so a positive one is in the band. The valence edge is that cell's highest filled level, and a level under it means that the holes would rather be in the band. Two charges' forms may lie at different places, and what is calculated from both then includes the energy of that move. A site that has no such form, as one that traps nothing, has no value. At 30 sites of ten such defects in three compositions, r²SCAN's search was repeated with up to twice the starts and other random shakes. Of their 55 forms, 51 kept their energy within 0.05 eV. The other four differed by 0.3 to 0.5 eV (20 to 35% of r²SCAN's mean gap), two each way, so a search can miss a lower form. In cells four times as large, relaxed again in r²SCAN at the lower cutoff and with no new search, 55 formation energies moved by 0.13 eV, and 39 levels by 0.12 (root mean squares; both about 9% of that gap). Those of charged added O, of two holes and of two trapped electrons moved by up to 0.5. At the same structures, 16 r²SCAN levels differed in VASP by 0.04 eV, and 47 formation energies by 0.08 (root mean squares; 3 and 6% of that gap). From each method's conduction edge, 27 two-electron levels of added O, and of N, F or Cl in an O's place, lay on average 0.60 eV higher in r²SCAN than in the RPA with G₀W₀'s edge, and 0.42 higher in HSE06 (20 and 14% of G₀W₀'s gap). DD-PBE0's and HISS's differed from the RPA's by 2 and 4% of it (root mean squares). No energy or level of this defect in an amorphous film was compared with a measurement, so those and their trends with composition are unchecked. In crystals, the enthalpies of making Zn₃N₂, GaN and InN from their metals' oxides and N₂, with O₂ given off, were compared with measured ones, at 298 K and with r²SCAN's harmonic modes. HSE06's were 8% too low (0.39 eV for each N; a root mean square), which misses our bar of 0.2 eV, DD-PBE0's 8%, r²SCAN's 6% and HISS's 3%. HSE06's changes between metals were off by 22% of the measured changes, within our bar of 50%. In crystalline ZnO, the (0/−1) level's depth under the conduction edge was compared with a measured optical threshold. HSE06's was 45% too shallow (0.95 eV), which misses our bar of 0.3 eV, r²SCAN's 72%, DD-PBE0's 30% and HISS's 27%, though a threshold can overstate a level's depth. There HSE06 puts most of the neutral form's hole on N, as is observed. The level's change between oxides is unchecked. HSE06's gap of amorphous InGaZnO₄ is 21% under measured ones, and DD-PBE0's and HISS's are 8 to 9% over."], "members": [{"member": "cell 1, site 140 (In2Ga2)", "r²SCAN": -0.5, "DD-PBE0": -1.05, "HISS": -1.13}, {"member": "cell 1, site 165 (InGa2)", "r²SCAN": -0.84, "HSE06": -0.78, "DD-PBE0": -1.22, "HISS": -1.08, "HSE06, relaxed": -0.74}, {"member": "cell 2, site 164 (In2Ga)", "r²SCAN": -0.81, "HSE06": -0.76, "DD-PBE0": -1.23, "HISS": -1.24, "HSE06, relaxed": -0.75}, {"member": "cell 2, site 166 (Ga4)", "r²SCAN": -0.8, "HSE06": -0.81, "DD-PBE0": -1.26, "HISS": -1.3, "HSE06, relaxed": -0.82}, {"member": "cell 3, site 164 (InGa2)", "note": "Its charges' forms lie 2.8 Å apart.", "r²SCAN": -1.07, "HSE06": -1.18, "DD-PBE0": -1.66, "HISS": -1.81, "HSE06, relaxed": -1.19}, {"member": "cell 3, site 99 (Ga3)", "r²SCAN": -0.99, "HSE06": -1.09, "DD-PBE0": -1.59, "HISS": -1.83, "HSE06, relaxed": -1.11}, {"member": "cell 4, site 120 (Ga3)", "r²SCAN": -0.84, "HSE06": -0.82, "DD-PBE0": -1.26, "HISS": -1.24, "HSE06, relaxed": -0.82}, {"member": "cell 4, site 93 (InGa3)", "r²SCAN": -0.78, "HSE06": -0.82, "DD-PBE0": -1.28, "HISS": -1.37, "HSE06, relaxed": -0.84}, {"member": "cell 5, site 73 (In2Ga)", "r²SCAN": -0.25, "HSE06": -0.37, "DD-PBE0": -0.86, "HISS": -0.98, "HSE06, relaxed": -0.43}, {"member": "cell 5, site 87 (In2Ga2)", "r²SCAN": 0.02, "HSE06": 0.0, "HSE06, relaxed": -0.01}, {"member": "cell 6, site 160 (InGa3)", "r²SCAN": -1.06, "HSE06": -1.04, "DD-PBE0": -1.49, "HISS": -1.53, "HSE06, relaxed": -1.07}, {"member": "cell 6, site 92 (Ga2)", "r²SCAN": -0.87, "HSE06": -0.8, "DD-PBE0": -1.21, "HISS": -1.08, "HSE06, relaxed": -0.83}, {"member": "cell 7, site 105 (Ga3)", "r²SCAN": -1.15, "HSE06": -1.19, "DD-PBE0": -1.67, "HISS": -1.78, "HSE06, relaxed": -1.22}, {"member": "cell 7, site 131 (InGa2)", "r²SCAN": -1.08, "HSE06": -1.21, "DD-PBE0": -1.72, "HISS": -1.95, "HSE06, relaxed": -1.23}, {"member": "cell 8, site 115 (In2Ga)", "r²SCAN": -1.75, "HSE06": -2.05, "DD-PBE0": -2.61, "HISS": -2.95, "HSE06, relaxed": -2.05}, {"member": "cell 8, site 95 (In2Ga)", "r²SCAN": -1.48, "HSE06": -1.54, "DD-PBE0": -2.02, "HISS": -2.09, "HSE06, relaxed": -1.57}]}, {"quantity": "the level (0/−1) from the conduction edge, in eV", "methods_and_checks": ["Plane-wave PAW DFT in our DFT code, in periodic amorphous cells of about 72 metal atoms that a learned potential quenched and r²SCAN relaxed. r²SCAN found the structures, and the hybrids are single points there. DD-PBE0 has 1/ε∞ of exact exchange, and HISS is a double range-separated hybrid. Each site is an O that was chosen at random, apart from its cell's others. \"HSE06, relaxed\" is no single point, but has each structure converged again in HSE06. At each charge DFT relaxed starting structures about the site. Where a first round of those gave a form of the wanted sort, with an even number of electrons, a learned potential proposed more. The lowest form of that sort was taken, which needn't be the lowest in the cell. Where hops were searched, it then settled, step by step, into any lower minimum that it reaches with its charge kept, either over less than 0.2 eV or, if that minimum is no hop away, by a way no higher than its lowest hop. The film wasn't annealed about it. At −1 it's the ion N³⁻ at the chosen O's site, or within 2.5 Å of it. At 0 that N has one hole, and at +1 it's bonded to a neighbouring O, wherever the two then lie. A lone N with two holes, or one that is bonded to several O, wasn't searched. A single hole counts as trapped if two atoms have at least 0.45 of its spin in r²SCAN, by Hirshfeld's moments. r²SCAN tends to spread a hole, and to distort the film too little about it. It may find none where a hybrid would, and the hybrids' single points may bind one too weakly. That, or a missed form, would make the correlation energy U too low. A formation energy has the Fermi level at the same method's conduction edge, counts N from ½N₂ and O from ½O₂ at rest, and has Kumagai and Oba's correction for a charge's images. A level (q/q′) is the Fermi level at which those charges' lowest forms tie. Unless they say otherwise, levels are counted from the same method's conduction edge in the perfect cell, with its atoms at rest, so a positive one is in the band. The valence edge is that cell's highest filled level, and a level under it means that the holes would rather be in the band. Two charges' forms may lie at different places, and what is calculated from both then includes the energy of that move. A site that has no such form, as one that traps nothing, has no value. At 30 sites of ten such defects in three compositions, r²SCAN's search was repeated with up to twice the starts and other random shakes. Of their 55 forms, 51 kept their energy within 0.05 eV. The other four differed by 0.3 to 0.5 eV (20 to 35% of r²SCAN's mean gap), two each way, so a search can miss a lower form. In cells four times as large, relaxed again in r²SCAN at the lower cutoff and with no new search, 55 formation energies moved by 0.13 eV, and 39 levels by 0.12 (root mean squares; both about 9% of that gap). Those of charged added O, of two holes and of two trapped electrons moved by up to 0.5. At the same structures, 16 r²SCAN levels differed in VASP by 0.04 eV, and 47 formation energies by 0.08 (root mean squares; 3 and 6% of that gap). From each method's conduction edge, 27 two-electron levels of added O, and of N, F or Cl in an O's place, lay on average 0.60 eV higher in r²SCAN than in the RPA with G₀W₀'s edge, and 0.42 higher in HSE06 (20 and 14% of G₀W₀'s gap). DD-PBE0's and HISS's differed from the RPA's by 2 and 4% of it (root mean squares). No energy or level of this defect in an amorphous film was compared with a measurement, so those and their trends with composition are unchecked. In crystals, the enthalpies of making Zn₃N₂, GaN and InN from their metals' oxides and N₂, with O₂ given off, were compared with measured ones, at 298 K and with r²SCAN's harmonic modes. HSE06's were 8% too low (0.39 eV for each N; a root mean square), which misses our bar of 0.2 eV, DD-PBE0's 8%, r²SCAN's 6% and HISS's 3%. HSE06's changes between metals were off by 22% of the measured changes, within our bar of 50%. In crystalline ZnO, the (0/−1) level's depth under the conduction edge was compared with a measured optical threshold. HSE06's was 45% too shallow (0.95 eV), which misses our bar of 0.3 eV, r²SCAN's 72%, DD-PBE0's 30% and HISS's 27%, though a threshold can overstate a level's depth. There HSE06 puts most of the neutral form's hole on N, as is observed. The level's change between oxides is unchecked. HSE06's gap of amorphous InGaZnO₄ is 21% under measured ones, and DD-PBE0's and HISS's are 8 to 9% over."], "members": [{"member": "cell 1, site 140 (In2Ga2)", "r²SCAN": -0.8, "HSE06": -1.1, "DD-PBE0": -1.51, "HISS": -1.37, "HSE06, relaxed": -1.13}, {"member": "cell 1, site 165 (InGa2)", "r²SCAN": -0.63, "HSE06": -0.91, "DD-PBE0": -1.31, "HISS": -1.15, "HSE06, relaxed": -0.94}, {"member": "cell 2, site 164 (In2Ga)", "r²SCAN": -0.73, "HSE06": -1.04, "DD-PBE0": -1.46, "HISS": -1.33, "HSE06, relaxed": -1.07}, {"member": "cell 2, site 166 (Ga4)", "r²SCAN": -0.94, "HSE06": -1.29, "DD-PBE0": -1.71, "HISS": -1.6, "HSE06, relaxed": -1.31}, {"member": "cell 3, site 164 (InGa2)", "r²SCAN": -0.52, "HSE06": -0.78, "DD-PBE0": -1.16, "HISS": -0.96, "HSE06, relaxed": -0.82}, {"member": "cell 3, site 99 (Ga3)", "r²SCAN": -0.8, "HSE06": -1.09, "DD-PBE0": -1.5, "HISS": -1.36, "HSE06, relaxed": -1.13}, {"member": "cell 4, site 120 (Ga3)", "r²SCAN": -0.54, "HSE06": -0.86, "DD-PBE0": -1.28, "HISS": -1.14, "HSE06, relaxed": -0.89}, {"member": "cell 4, site 93 (InGa3)", "note": "Its charges' forms lie 2.6 Å apart.", "r²SCAN": -0.36, "HSE06": -0.68, "DD-PBE0": -1.08, "HISS": -0.94}, {"member": "cell 5, site 73 (In2Ga)", "r²SCAN": -1.2, "HSE06": -1.5, "DD-PBE0": -1.91, "HISS": -1.78, "HSE06, relaxed": -1.54}, {"member": "cell 5, site 87 (In2Ga2)"}, {"member": "cell 6, site 160 (InGa3)", "r²SCAN": -1.54, "HSE06": -1.9, "DD-PBE0": -2.34, "HISS": -2.3, "HSE06, relaxed": -1.93}, {"member": "cell 6, site 92 (Ga2)", "r²SCAN": -0.69, "HSE06": -1.0, "DD-PBE0": -1.42, "HISS": -1.31, "HSE06, relaxed": -1.04}, {"member": "cell 7, site 105 (Ga3)", "r²SCAN": -0.7, "HSE06": -0.99, "DD-PBE0": -1.39, "HISS": -1.18, "HSE06, relaxed": -1.04}, {"member": "cell 7, site 131 (InGa2)", "HSE06": -0.7, "DD-PBE0": -1.11, "HISS": -0.99, "HSE06, relaxed": -0.73}, {"member": "cell 8, site 115 (In2Ga)", "r²SCAN": -0.17, "HSE06": -0.4, "DD-PBE0": -0.79, "HISS": -0.54, "HSE06, relaxed": -0.44}, {"member": "cell 8, site 95 (In2Ga)", "HSE06": -0.87, "DD-PBE0": -1.27, "HISS": -1.08, "HSE06, relaxed": -0.91}]}, {"quantity": "the level (+1/−1) over the valence edge, in eV", "methods_and_checks": ["Plane-wave PAW DFT in our DFT code, in periodic amorphous cells of about 72 metal atoms that a learned potential quenched and r²SCAN relaxed. r²SCAN found the structures, and the hybrids are single points there. DD-PBE0 has 1/ε∞ of exact exchange, and HISS is a double range-separated hybrid. Each site is an O that was chosen at random, apart from its cell's others. \"HSE06, relaxed\" is no single point, but has each structure converged again in HSE06. At each charge DFT relaxed starting structures about the site. Where a first round of those gave a form of the wanted sort, with an even number of electrons, a learned potential proposed more. The lowest form of that sort was taken, which needn't be the lowest in the cell. Where hops were searched, it then settled, step by step, into any lower minimum that it reaches with its charge kept, either over less than 0.2 eV or, if that minimum is no hop away, by a way no higher than its lowest hop. The film wasn't annealed about it. At −1 it's the ion N³⁻ at the chosen O's site, or within 2.5 Å of it. At 0 that N has one hole, and at +1 it's bonded to a neighbouring O, wherever the two then lie. A lone N with two holes, or one that is bonded to several O, wasn't searched. A single hole counts as trapped if two atoms have at least 0.45 of its spin in r²SCAN, by Hirshfeld's moments. r²SCAN tends to spread a hole, and to distort the film too little about it. It may find none where a hybrid would, and the hybrids' single points may bind one too weakly. That, or a missed form, would make the correlation energy U too low. A formation energy has the Fermi level at the same method's conduction edge, counts N from ½N₂ and O from ½O₂ at rest, and has Kumagai and Oba's correction for a charge's images. A level (q/q′) is the Fermi level at which those charges' lowest forms tie. Unless they say otherwise, levels are counted from the same method's conduction edge in the perfect cell, with its atoms at rest, so a positive one is in the band. The valence edge is that cell's highest filled level, and a level under it means that the holes would rather be in the band. Two charges' forms may lie at different places, and what is calculated from both then includes the energy of that move. A site that has no such form, as one that traps nothing, has no value. At 30 sites of ten such defects in three compositions, r²SCAN's search was repeated with up to twice the starts and other random shakes. Of their 55 forms, 51 kept their energy within 0.05 eV. The other four differed by 0.3 to 0.5 eV (20 to 35% of r²SCAN's mean gap), two each way, so a search can miss a lower form. In cells four times as large, relaxed again in r²SCAN at the lower cutoff and with no new search, 55 formation energies moved by 0.13 eV, and 39 levels by 0.12 (root mean squares; both about 9% of that gap). Those of charged added O, of two holes and of two trapped electrons moved by up to 0.5. At the same structures, 16 r²SCAN levels differed in VASP by 0.04 eV, and 47 formation energies by 0.08 (root mean squares; 3 and 6% of that gap). From each method's conduction edge, 27 two-electron levels of added O, and of N, F or Cl in an O's place, lay on average 0.60 eV higher in r²SCAN than in the RPA with G₀W₀'s edge, and 0.42 higher in HSE06 (20 and 14% of G₀W₀'s gap). DD-PBE0's and HISS's differed from the RPA's by 2 and 4% of it (root mean squares). No energy or level of this defect in an amorphous film was compared with a measurement, so those and their trends with composition are unchecked. In crystals, the enthalpies of making Zn₃N₂, GaN and InN from their metals' oxides and N₂, with O₂ given off, were compared with measured ones, at 298 K and with r²SCAN's harmonic modes. HSE06's were 8% too low (0.39 eV for each N; a root mean square), which misses our bar of 0.2 eV, DD-PBE0's 8%, r²SCAN's 6% and HISS's 3%. HSE06's changes between metals were off by 22% of the measured changes, within our bar of 50%. In crystalline ZnO, the (0/−1) level's depth under the conduction edge was compared with a measured optical threshold. HSE06's was 45% too shallow (0.95 eV), which misses our bar of 0.3 eV, r²SCAN's 72%, DD-PBE0's 30% and HISS's 27%, though a threshold can overstate a level's depth. There HSE06 puts most of the neutral form's hole on N, as is observed. The level's change between oxides is unchecked. HSE06's gap of amorphous InGaZnO₄ is 21% under measured ones, and DD-PBE0's and HISS's are 8 to 9% over."], "members": [{"member": "cell 1, site 140 (In2Ga2)", "r²SCAN": 1.07, "HSE06": 1.93, "DD-PBE0": 2.51, "HISS": 2.48, "HSE06, relaxed": 2.0}, {"member": "cell 1, site 165 (InGa2)", "r²SCAN": 0.97, "HSE06": 1.92, "DD-PBE0": 2.53, "HISS": 2.61, "HSE06, relaxed": 2.01}, {"member": "cell 2, site 164 (In2Ga)", "r²SCAN": 1.22, "HSE06": 2.15, "DD-PBE0": 2.74, "HISS": 2.72, "HSE06, relaxed": 2.18}, {"member": "cell 2, site 166 (Ga4)", "r²SCAN": 1.12, "HSE06": 2.01, "DD-PBE0": 2.6, "HISS": 2.56, "HSE06, relaxed": 2.02}, {"member": "cell 3, site 164 (InGa2)", "note": "Its charges' forms lie 2.4 Å apart.", "r²SCAN": 1.09, "HSE06": 1.98, "DD-PBE0": 2.58, "HISS": 2.57, "HSE06, relaxed": 2.02}, {"member": "cell 3, site 99 (Ga3)", "r²SCAN": 0.98, "HSE06": 1.87, "HISS": 2.36, "HSE06, relaxed": 1.91}, {"member": "cell 4, site 120 (Ga3)", "r²SCAN": 1.17, "HSE06": 2.12, "DD-PBE0": 2.73, "HISS": 2.76, "HSE06, relaxed": 2.15}, {"member": "cell 4, site 93 (InGa3)", "r²SCAN": 1.29, "HSE06": 2.21, "DD-PBE0": 2.82, "HISS": 2.79}, {"member": "cell 5, site 73 (In2Ga)", "r²SCAN": 1.1, "HSE06": 1.95, "DD-PBE0": 2.53, "HISS": 2.49, "HSE06, relaxed": 1.95}, {"member": "cell 5, site 87 (In2Ga2)", "r²SCAN": 0.62, "HSE06": 1.46, "DD-PBE0": 2.03, "HISS": 1.94, "HSE06, relaxed": 1.48}, {"member": "cell 6, site 160 (InGa3)", "r²SCAN": 0.68, "HSE06": 1.56, "DD-PBE0": 2.15, "HISS": 2.09, "HSE06, relaxed": 1.59}, {"member": "cell 6, site 92 (Ga2)", "r²SCAN": 1.21, "HSE06": 2.13, "DD-PBE0": 2.75, "HISS": 2.81, "HSE06, relaxed": 2.15}, {"member": "cell 7, site 105 (Ga3)", "r²SCAN": 0.85, "HSE06": 1.78, "DD-PBE0": 2.38, "HISS": 2.39, "HSE06, relaxed": 1.78}, {"member": "cell 7, site 131 (InGa2)", "r²SCAN": 1.04, "HSE06": 1.91, "DD-PBE0": 2.49, "HISS": 2.41, "HSE06, relaxed": 1.93}, {"member": "cell 8, site 115 (In2Ga)", "r²SCAN": 0.78, "HSE06": 1.58, "DD-PBE0": 2.15, "HISS": 2.04, "HSE06, relaxed": 1.6}, {"member": "cell 8, site 95 (In2Ga)", "r²SCAN": 0.71, "HSE06": 1.6, "DD-PBE0": 2.2, "HISS": 2.2, "HSE06, relaxed": 1.6}]}, {"quantity": "the level (+1/0) over the valence edge, in eV", "methods_and_checks": ["Plane-wave PAW DFT in our DFT code, in periodic amorphous cells of about 72 metal atoms that a learned potential quenched and r²SCAN relaxed. r²SCAN found the structures, and the hybrids are single points there. DD-PBE0 has 1/ε∞ of exact exchange, and HISS is a double range-separated hybrid. Each site is an O that was chosen at random, apart from its cell's others. \"HSE06, relaxed\" is no single point, but has each structure converged again in HSE06. At each charge DFT relaxed starting structures about the site. Where a first round of those gave a form of the wanted sort, with an even number of electrons, a learned potential proposed more. The lowest form of that sort was taken, which needn't be the lowest in the cell. Where hops were searched, it then settled, step by step, into any lower minimum that it reaches with its charge kept, either over less than 0.2 eV or, if that minimum is no hop away, by a way no higher than its lowest hop. The film wasn't annealed about it. At −1 it's the ion N³⁻ at the chosen O's site, or within 2.5 Å of it. At 0 that N has one hole, and at +1 it's bonded to a neighbouring O, wherever the two then lie. A lone N with two holes, or one that is bonded to several O, wasn't searched. A single hole counts as trapped if two atoms have at least 0.45 of its spin in r²SCAN, by Hirshfeld's moments. r²SCAN tends to spread a hole, and to distort the film too little about it. It may find none where a hybrid would, and the hybrids' single points may bind one too weakly. That, or a missed form, would make the correlation energy U too low. A formation energy has the Fermi level at the same method's conduction edge, counts N from ½N₂ and O from ½O₂ at rest, and has Kumagai and Oba's correction for a charge's images. A level (q/q′) is the Fermi level at which those charges' lowest forms tie. Unless they say otherwise, levels are counted from the same method's conduction edge in the perfect cell, with its atoms at rest, so a positive one is in the band. The valence edge is that cell's highest filled level, and a level under it means that the holes would rather be in the band. Two charges' forms may lie at different places, and what is calculated from both then includes the energy of that move. A site that has no such form, as one that traps nothing, has no value. At 30 sites of ten such defects in three compositions, r²SCAN's search was repeated with up to twice the starts and other random shakes. Of their 55 forms, 51 kept their energy within 0.05 eV. The other four differed by 0.3 to 0.5 eV (20 to 35% of r²SCAN's mean gap), two each way, so a search can miss a lower form. In cells four times as large, relaxed again in r²SCAN at the lower cutoff and with no new search, 55 formation energies moved by 0.13 eV, and 39 levels by 0.12 (root mean squares; both about 9% of that gap). Those of charged added O, of two holes and of two trapped electrons moved by up to 0.5. At the same structures, 16 r²SCAN levels differed in VASP by 0.04 eV, and 47 formation energies by 0.08 (root mean squares; 3 and 6% of that gap). From each method's conduction edge, 27 two-electron levels of added O, and of N, F or Cl in an O's place, lay on average 0.60 eV higher in r²SCAN than in the RPA with G₀W₀'s edge, and 0.42 higher in HSE06 (20 and 14% of G₀W₀'s gap). DD-PBE0's and HISS's differed from the RPA's by 2 and 4% of it (root mean squares). No energy or level of this defect in an amorphous film was compared with a measurement, so those and their trends with composition are unchecked. In crystals, the enthalpies of making Zn₃N₂, GaN and InN from their metals' oxides and N₂, with O₂ given off, were compared with measured ones, at 298 K and with r²SCAN's harmonic modes. HSE06's were 8% too low (0.39 eV for each N; a root mean square), which misses our bar of 0.2 eV, DD-PBE0's 8%, r²SCAN's 6% and HISS's 3%. HSE06's changes between metals were off by 22% of the measured changes, within our bar of 50%. In crystalline ZnO, the (0/−1) level's depth under the conduction edge was compared with a measured optical threshold. HSE06's was 45% too shallow (0.95 eV), which misses our bar of 0.3 eV, r²SCAN's 72%, DD-PBE0's 30% and HISS's 27%, though a threshold can overstate a level's depth. There HSE06 puts most of the neutral form's hole on N, as is observed. The level's change between oxides is unchecked. HSE06's gap of amorphous InGaZnO₄ is 21% under measured ones, and DD-PBE0's and HISS's are 8 to 9% over."], "members": [{"member": "cell 1, site 140 (In2Ga2)", "r²SCAN": 1.22, "HSE06": 2.19, "DD-PBE0": 2.74, "HISS": 2.6, "HSE06, relaxed": 2.27}, {"member": "cell 1, site 165 (InGa2)", "r²SCAN": 0.87, "HSE06": 1.98, "DD-PBE0": 2.58, "HISS": 2.65, "HSE06, relaxed": 2.11}, {"member": "cell 2, site 164 (In2Ga)", "r²SCAN": 1.18, "HSE06": 2.29, "HISS": 2.77, "HSE06, relaxed": 2.34}, {"member": "cell 2, site 166 (Ga4)", "r²SCAN": 1.19, "HSE06": 2.25, "DD-PBE0": 2.83, "HISS": 2.7, "HSE06, relaxed": 2.27}, {"member": "cell 3, site 164 (InGa2)", "note": "Its charges' forms lie 2.8 Å apart.", "r²SCAN": 0.81, "HSE06": 1.78, "DD-PBE0": 2.34, "HISS": 2.14, "HSE06, relaxed": 1.84}, {"member": "cell 3, site 99 (Ga3)", "r²SCAN": 0.88, "HSE06": 1.87, "DD-PBE0": 2.41, "HISS": 2.12, "HSE06, relaxed": 1.92}, {"member": "cell 4, site 120 (Ga3)", "r²SCAN": 1.03, "HSE06": 2.14, "DD-PBE0": 2.74, "HISS": 2.71, "HSE06, relaxed": 2.18}, {"member": "cell 4, site 93 (InGa3)", "r²SCAN": 1.09, "HSE06": 2.14, "DD-PBE0": 2.72, "HISS": 2.58, "HSE06, relaxed": 2.17}, {"member": "cell 5, site 73 (In2Ga)", "r²SCAN": 1.58, "HSE06": 2.51, "DD-PBE0": 3.06, "HSE06, relaxed": 2.51}, {"member": "cell 5, site 87 (In2Ga2)"}, {"member": "cell 6, site 160 (InGa3)", "r²SCAN": 0.92, "HSE06": 2.0, "DD-PBE0": 2.57, "HISS": 2.48, "HSE06, relaxed": 2.02}, {"member": "cell 6, site 92 (Ga2)", "r²SCAN": 1.12, "HSE06": 2.23, "HISS": 2.92, "HSE06, relaxed": 2.26}, {"member": "cell 7, site 105 (Ga3)", "r²SCAN": 0.62, "HSE06": 1.68, "DD-PBE0": 2.24, "HISS": 2.09, "HSE06, relaxed": 1.69}, {"member": "cell 7, site 131 (InGa2)", "r²SCAN": 0.69, "HSE06": 1.65, "DD-PBE0": 2.19, "HISS": 1.93, "HSE06, relaxed": 1.68}, {"member": "cell 8, site 115 (In2Ga)", "r²SCAN": -0.01, "HSE06": 0.75, "DD-PBE0": 1.24, "HISS": 0.83, "HSE06, relaxed": 0.79}, {"member": "cell 8, site 95 (In2Ga)", "r²SCAN": 0.26, "HSE06": 1.26, "DD-PBE0": 1.83, "HISS": 1.69, "HSE06, relaxed": 1.27}]}, {"quantity": "the level (0/−1) over the valence edge, in eV", "methods_and_checks": ["Plane-wave PAW DFT in our DFT code, in periodic amorphous cells of about 72 metal atoms that a learned potential quenched and r²SCAN relaxed. r²SCAN found the structures, and the hybrids are single points there. DD-PBE0 has 1/ε∞ of exact exchange, and HISS is a double range-separated hybrid. Each site is an O that was chosen at random, apart from its cell's others. \"HSE06, relaxed\" is no single point, but has each structure converged again in HSE06. At each charge DFT relaxed starting structures about the site. Where a first round of those gave a form of the wanted sort, with an even number of electrons, a learned potential proposed more. The lowest form of that sort was taken, which needn't be the lowest in the cell. Where hops were searched, it then settled, step by step, into any lower minimum that it reaches with its charge kept, either over less than 0.2 eV or, if that minimum is no hop away, by a way no higher than its lowest hop. The film wasn't annealed about it. At −1 it's the ion N³⁻ at the chosen O's site, or within 2.5 Å of it. At 0 that N has one hole, and at +1 it's bonded to a neighbouring O, wherever the two then lie. A lone N with two holes, or one that is bonded to several O, wasn't searched. A single hole counts as trapped if two atoms have at least 0.45 of its spin in r²SCAN, by Hirshfeld's moments. r²SCAN tends to spread a hole, and to distort the film too little about it. It may find none where a hybrid would, and the hybrids' single points may bind one too weakly. That, or a missed form, would make the correlation energy U too low. A formation energy has the Fermi level at the same method's conduction edge, counts N from ½N₂ and O from ½O₂ at rest, and has Kumagai and Oba's correction for a charge's images. A level (q/q′) is the Fermi level at which those charges' lowest forms tie. Unless they say otherwise, levels are counted from the same method's conduction edge in the perfect cell, with its atoms at rest, so a positive one is in the band. The valence edge is that cell's highest filled level, and a level under it means that the holes would rather be in the band. Two charges' forms may lie at different places, and what is calculated from both then includes the energy of that move. A site that has no such form, as one that traps nothing, has no value. At 30 sites of ten such defects in three compositions, r²SCAN's search was repeated with up to twice the starts and other random shakes. Of their 55 forms, 51 kept their energy within 0.05 eV. The other four differed by 0.3 to 0.5 eV (20 to 35% of r²SCAN's mean gap), two each way, so a search can miss a lower form. In cells four times as large, relaxed again in r²SCAN at the lower cutoff and with no new search, 55 formation energies moved by 0.13 eV, and 39 levels by 0.12 (root mean squares; both about 9% of that gap). Those of charged added O, of two holes and of two trapped electrons moved by up to 0.5. At the same structures, 16 r²SCAN levels differed in VASP by 0.04 eV, and 47 formation energies by 0.08 (root mean squares; 3 and 6% of that gap). From each method's conduction edge, 27 two-electron levels of added O, and of N, F or Cl in an O's place, lay on average 0.60 eV higher in r²SCAN than in the RPA with G₀W₀'s edge, and 0.42 higher in HSE06 (20 and 14% of G₀W₀'s gap). DD-PBE0's and HISS's differed from the RPA's by 2 and 4% of it (root mean squares). No energy or level of this defect in an amorphous film was compared with a measurement, so those and their trends with composition are unchecked. In crystals, the enthalpies of making Zn₃N₂, GaN and InN from their metals' oxides and N₂, with O₂ given off, were compared with measured ones, at 298 K and with r²SCAN's harmonic modes. HSE06's were 8% too low (0.39 eV for each N; a root mean square), which misses our bar of 0.2 eV, DD-PBE0's 8%, r²SCAN's 6% and HISS's 3%. HSE06's changes between metals were off by 22% of the measured changes, within our bar of 50%. In crystalline ZnO, the (0/−1) level's depth under the conduction edge was compared with a measured optical threshold. HSE06's was 45% too shallow (0.95 eV), which misses our bar of 0.3 eV, r²SCAN's 72%, DD-PBE0's 30% and HISS's 27%, though a threshold can overstate a level's depth. There HSE06 puts most of the neutral form's hole on N, as is observed. The level's change between oxides is unchecked. HSE06's gap of amorphous InGaZnO₄ is 21% under measured ones, and DD-PBE0's and HISS's are 8 to 9% over."], "members": [{"member": "cell 1, site 140 (In2Ga2)", "r²SCAN": 0.92, "HSE06": 1.66, "DD-PBE0": 2.28, "HISS": 2.36, "HSE06, relaxed": 1.72}, {"member": "cell 1, site 165 (InGa2)", "r²SCAN": 1.08, "HSE06": 1.86, "DD-PBE0": 2.48, "HISS": 2.57, "HSE06, relaxed": 1.91}, {"member": "cell 2, site 164 (In2Ga)", "r²SCAN": 1.26, "HSE06": 2.01, "DD-PBE0": 2.63, "HISS": 2.68, "HSE06, relaxed": 2.02}, {"member": "cell 2, site 166 (Ga4)", "r²SCAN": 1.05, "HSE06": 1.77, "DD-PBE0": 2.37, "HISS": 2.41, "HSE06, relaxed": 1.78}, {"member": "cell 3, site 164 (InGa2)", "r²SCAN": 1.36, "HSE06": 2.18, "DD-PBE0": 2.83, "HISS": 2.99, "HSE06, relaxed": 2.21}, {"member": "cell 3, site 99 (Ga3)", "r²SCAN": 1.08, "HSE06": 1.87, "DD-PBE0": 2.49, "HISS": 2.59, "HSE06, relaxed": 1.9}, {"member": "cell 4, site 120 (Ga3)", "r²SCAN": 1.32, "HSE06": 2.1, "DD-PBE0": 2.72, "HISS": 2.81, "HSE06, relaxed": 2.12}, {"member": "cell 4, site 93 (InGa3)", "note": "Its charges' forms lie 2.6 Å apart.", "r²SCAN": 1.5, "HSE06": 2.28, "DD-PBE0": 2.92, "HISS": 3.01}, {"member": "cell 5, site 73 (In2Ga)", "r²SCAN": 0.63, "HSE06": 1.39, "DD-PBE0": 2.01, "HISS": 2.09, "HSE06, relaxed": 1.4}, {"member": "cell 5, site 87 (In2Ga2)", "r²SCAN": -0.6, "HSE06": 0.03, "HSE06, relaxed": 0.04}, {"member": "cell 6, site 160 (InGa3)", "r²SCAN": 0.44, "HSE06": 1.13, "DD-PBE0": 1.73, "HISS": 1.71, "HSE06, relaxed": 1.16}, {"member": "cell 6, site 92 (Ga2)", "r²SCAN": 1.29, "HSE06": 2.03, "DD-PBE0": 2.64, "HISS": 2.69, "HSE06, relaxed": 2.05}, {"member": "cell 7, site 105 (Ga3)", "r²SCAN": 1.07, "HSE06": 1.87, "DD-PBE0": 2.52, "HISS": 2.69, "HSE06, relaxed": 1.87}, {"member": "cell 7, site 131 (InGa2)", "r²SCAN": 1.38, "HSE06": 2.17, "DD-PBE0": 2.79, "HSE06, relaxed": 2.17}, {"member": "cell 8, site 115 (In2Ga)", "r²SCAN": 1.57, "HSE06": 2.41, "DD-PBE0": 3.06, "HISS": 3.24, "HSE06, relaxed": 2.41}, {"member": "cell 8, site 95 (In2Ga)", "r²SCAN": 1.17, "HSE06": 1.93, "DD-PBE0": 2.57, "HISS": 2.7, "HSE06, relaxed": 1.93}]}, {"quantity": "the correlation energy U, which is the second electron's level less the first's, in eV", "methods_and_checks": ["Plane-wave PAW DFT in our DFT code, in periodic amorphous cells of about 72 metal atoms that a learned potential quenched and r²SCAN relaxed. r²SCAN found the structures, and the hybrids are single points there. DD-PBE0 has 1/ε∞ of exact exchange, and HISS is a double range-separated hybrid. Each site is an O that was chosen at random, apart from its cell's others. \"HSE06, relaxed\" is no single point, but has each structure converged again in HSE06. At each charge DFT relaxed starting structures about the site. Where a first round of those gave a form of the wanted sort, with an even number of electrons, a learned potential proposed more. The lowest form of that sort was taken, which needn't be the lowest in the cell. Where hops were searched, it then settled, step by step, into any lower minimum that it reaches with its charge kept, either over less than 0.2 eV or, if that minimum is no hop away, by a way no higher than its lowest hop. The film wasn't annealed about it. At −1 it's the ion N³⁻ at the chosen O's site, or within 2.5 Å of it. At 0 that N has one hole, and at +1 it's bonded to a neighbouring O, wherever the two then lie. A lone N with two holes, or one that is bonded to several O, wasn't searched. A single hole counts as trapped if two atoms have at least 0.45 of its spin in r²SCAN, by Hirshfeld's moments. r²SCAN tends to spread a hole, and to distort the film too little about it. It may find none where a hybrid would, and the hybrids' single points may bind one too weakly. That, or a missed form, would make the correlation energy U too low. A formation energy has the Fermi level at the same method's conduction edge, counts N from ½N₂ and O from ½O₂ at rest, and has Kumagai and Oba's correction for a charge's images. A level (q/q′) is the Fermi level at which those charges' lowest forms tie. Unless they say otherwise, levels are counted from the same method's conduction edge in the perfect cell, with its atoms at rest, so a positive one is in the band. The valence edge is that cell's highest filled level, and a level under it means that the holes would rather be in the band. Two charges' forms may lie at different places, and what is calculated from both then includes the energy of that move. A site that has no such form, as one that traps nothing, has no value. At 30 sites of ten such defects in three compositions, r²SCAN's search was repeated with up to twice the starts and other random shakes. Of their 55 forms, 51 kept their energy within 0.05 eV. The other four differed by 0.3 to 0.5 eV (20 to 35% of r²SCAN's mean gap), two each way, so a search can miss a lower form. In cells four times as large, relaxed again in r²SCAN at the lower cutoff and with no new search, 55 formation energies moved by 0.13 eV, and 39 levels by 0.12 (root mean squares; both about 9% of that gap). Those of charged added O, of two holes and of two trapped electrons moved by up to 0.5. At the same structures, 16 r²SCAN levels differed in VASP by 0.04 eV, and 47 formation energies by 0.08 (root mean squares; 3 and 6% of that gap). From each method's conduction edge, 27 two-electron levels of added O, and of N, F or Cl in an O's place, lay on average 0.60 eV higher in r²SCAN than in the RPA with G₀W₀'s edge, and 0.42 higher in HSE06 (20 and 14% of G₀W₀'s gap). DD-PBE0's and HISS's differed from the RPA's by 2 and 4% of it (root mean squares). No energy or level of this defect in an amorphous film was compared with a measurement, so those and their trends with composition are unchecked. In crystals, the enthalpies of making Zn₃N₂, GaN and InN from their metals' oxides and N₂, with O₂ given off, were compared with measured ones, at 298 K and with r²SCAN's harmonic modes. HSE06's were 8% too low (0.39 eV for each N; a root mean square), which misses our bar of 0.2 eV, DD-PBE0's 8%, r²SCAN's 6% and HISS's 3%. HSE06's changes between metals were off by 22% of the measured changes, within our bar of 50%. In crystalline ZnO, the (0/−1) level's depth under the conduction edge was compared with a measured optical threshold. HSE06's was 45% too shallow (0.95 eV), which misses our bar of 0.3 eV, r²SCAN's 72%, DD-PBE0's 30% and HISS's 27%, though a threshold can overstate a level's depth. There HSE06 puts most of the neutral form's hole on N, as is observed. The level's change between oxides is unchecked. HSE06's gap of amorphous InGaZnO₄ is 21% under measured ones, and DD-PBE0's and HISS's are 8 to 9% over."], "members": [{"member": "cell 1, site 140 (In2Ga2)", "r²SCAN": -0.3, "HSE06": -0.52, "DD-PBE0": -0.46, "HISS": -0.24, "HSE06, relaxed": -0.55}, {"member": "cell 1, site 165 (InGa2)", "r²SCAN": 0.21, "HSE06": -0.12, "DD-PBE0": -0.1, "HISS": -0.08, "HSE06, relaxed": -0.2}, {"member": "cell 2, site 164 (In2Ga)", "r²SCAN": 0.08, "HSE06": -0.27, "DD-PBE0": -0.23, "HISS": -0.09, "HSE06, relaxed": -0.33}, {"member": "cell 2, site 166 (Ga4)", "r²SCAN": -0.14, "HSE06": -0.48, "HISS": -0.3, "HSE06, relaxed": -0.49}, {"member": "cell 3, site 164 (InGa2)", "note": "Its charges' forms lie up to 2.8 Å apart.", "r²SCAN": 0.55, "HSE06": 0.4, "DD-PBE0": 0.49, "HISS": 0.85, "HSE06, relaxed": 0.37}, {"member": "cell 3, site 99 (Ga3)", "r²SCAN": 0.19, "HSE06": 0.0, "DD-PBE0": 0.09, "HISS": 0.46, "HSE06, relaxed": -0.02}, {"member": "cell 4, site 120 (Ga3)", "r²SCAN": 0.29, "HSE06": -0.04, "DD-PBE0": -0.01, "HISS": 0.1, "HSE06, relaxed": -0.06}, {"member": "cell 4, site 93 (InGa3)", "note": "Its charges' forms lie up to 2.6 Å apart.", "r²SCAN": 0.41, "HSE06": 0.14, "DD-PBE0": 0.2, "HISS": 0.43}, {"member": "cell 5, site 73 (In2Ga)", "r²SCAN": -0.95, "HSE06": -1.12, "DD-PBE0": -1.05, "HISS": -0.8, "HSE06, relaxed": -1.11}, {"member": "cell 5, site 87 (In2Ga2)"}, {"member": "cell 6, site 160 (InGa3)", "r²SCAN": -0.48, "HSE06": -0.86, "DD-PBE0": -0.85, "HISS": -0.77, "HSE06, relaxed": -0.86}, {"member": "cell 6, site 92 (Ga2)", "r²SCAN": 0.18, "HSE06": -0.2, "DD-PBE0": -0.21, "HISS": -0.23, "HSE06, relaxed": -0.2}, {"member": "cell 7, site 105 (Ga3)", "HSE06": 0.19, "DD-PBE0": 0.28, "HISS": 0.6, "HSE06, relaxed": 0.18}, {"member": "cell 7, site 131 (InGa2)", "r²SCAN": 0.69, "HSE06": 0.51, "DD-PBE0": 0.6, "HISS": 0.95, "HSE06, relaxed": 0.49}, {"member": "cell 8, site 115 (In2Ga)", "r²SCAN": 1.58, "HSE06": 1.65, "DD-PBE0": 1.82, "HISS": 2.42, "HSE06, relaxed": 1.61}, {"member": "cell 8, site 95 (In2Ga)", "r²SCAN": 0.91, "HSE06": 0.67, "DD-PBE0": 0.74, "HISS": 1.01, "HSE06, relaxed": 0.66}]}, {"quantity": "the formation energy at charge +1, in eV", "methods_and_checks": ["Plane-wave PAW DFT in our DFT code, in periodic amorphous cells of about 72 metal atoms that a learned potential quenched and r²SCAN relaxed. r²SCAN found the structures, and the hybrids are single points there. DD-PBE0 has 1/ε∞ of exact exchange, and HISS is a double range-separated hybrid. Each site is an O that was chosen at random, apart from its cell's others. \"HSE06, relaxed\" is no single point, but has each structure converged again in HSE06. At each charge DFT relaxed starting structures about the site. Where a first round of those gave a form of the wanted sort, with an even number of electrons, a learned potential proposed more. The lowest form of that sort was taken, which needn't be the lowest in the cell. Where hops were searched, it then settled, step by step, into any lower minimum that it reaches with its charge kept, either over less than 0.2 eV or, if that minimum is no hop away, by a way no higher than its lowest hop. The film wasn't annealed about it. At −1 it's the ion N³⁻ at the chosen O's site, or within 2.5 Å of it. At 0 that N has one hole, and at +1 it's bonded to a neighbouring O, wherever the two then lie. A lone N with two holes, or one that is bonded to several O, wasn't searched. A single hole counts as trapped if two atoms have at least 0.45 of its spin in r²SCAN, by Hirshfeld's moments. r²SCAN tends to spread a hole, and to distort the film too little about it. It may find none where a hybrid would, and the hybrids' single points may bind one too weakly. That, or a missed form, would make the correlation energy U too low. A formation energy has the Fermi level at the same method's conduction edge, counts N from ½N₂ and O from ½O₂ at rest, and has Kumagai and Oba's correction for a charge's images. A level (q/q′) is the Fermi level at which those charges' lowest forms tie. Unless they say otherwise, levels are counted from the same method's conduction edge in the perfect cell, with its atoms at rest, so a positive one is in the band. The valence edge is that cell's highest filled level, and a level under it means that the holes would rather be in the band. Two charges' forms may lie at different places, and what is calculated from both then includes the energy of that move. A site that has no such form, as one that traps nothing, has no value. At 30 sites of ten such defects in three compositions, r²SCAN's search was repeated with up to twice the starts and other random shakes. Of their 55 forms, 51 kept their energy within 0.05 eV. The other four differed by 0.3 to 0.5 eV (20 to 35% of r²SCAN's mean gap), two each way, so a search can miss a lower form. In cells four times as large, relaxed again in r²SCAN at the lower cutoff and with no new search, 55 formation energies moved by 0.13 eV, and 39 levels by 0.12 (root mean squares; both about 9% of that gap). Those of charged added O, of two holes and of two trapped electrons moved by up to 0.5. At the same structures, 16 r²SCAN levels differed in VASP by 0.04 eV, and 47 formation energies by 0.08 (root mean squares; 3 and 6% of that gap). From each method's conduction edge, 27 two-electron levels of added O, and of N, F or Cl in an O's place, lay on average 0.60 eV higher in r²SCAN than in the RPA with G₀W₀'s edge, and 0.42 higher in HSE06 (20 and 14% of G₀W₀'s gap). DD-PBE0's and HISS's differed from the RPA's by 2 and 4% of it (root mean squares). No energy or level of this defect in an amorphous film was compared with a measurement, so those and their trends with composition are unchecked. In crystals, the enthalpies of making Zn₃N₂, GaN and InN from their metals' oxides and N₂, with O₂ given off, were compared with measured ones, at 298 K and with r²SCAN's harmonic modes. HSE06's were 8% too low (0.39 eV for each N; a root mean square), which misses our bar of 0.2 eV, DD-PBE0's 8%, r²SCAN's 6% and HISS's 3%. HSE06's changes between metals were off by 22% of the measured changes, within our bar of 50%. In crystalline ZnO, the (0/−1) level's depth under the conduction edge was compared with a measured optical threshold. HSE06's was 45% too shallow (0.95 eV), which misses our bar of 0.3 eV, r²SCAN's 72%, DD-PBE0's 30% and HISS's 27%, though a threshold can overstate a level's depth. There HSE06 puts most of the neutral form's hole on N, as is observed. The level's change between oxides is unchecked. HSE06's gap of amorphous InGaZnO₄ is 21% under measured ones, and DD-PBE0's and HISS's are 8 to 9% over."], "members": [{"member": "cell 1, site 140 (In2Ga2)", "r²SCAN": 5.04, "HSE06": 5.15, "DD-PBE0": 5.62, "HSE06, relaxed": 5.15}, {"member": "cell 1, site 165 (InGa2)", "r²SCAN": 5.52, "HSE06": 5.52, "DD-PBE0": 5.95, "HISS": 5.87, "HSE06, relaxed": 5.47}, {"member": "cell 2, site 164 (In2Ga)", "r²SCAN": 5.33, "HSE06": 5.33, "DD-PBE0": 5.81, "HISS": 5.91, "HSE06, relaxed": 5.32}, {"member": "cell 2, site 166 (Ga4)", "r²SCAN": 5.93, "HSE06": 6.04, "DD-PBE0": 6.51, "HISS": 6.65, "HSE06, relaxed": 6.04}, {"member": "cell 3, site 164 (InGa2)", "r²SCAN": 5.77, "HSE06": 5.92, "DD-PBE0": 6.4, "HISS": 6.59, "HSE06, relaxed": 5.94}, {"member": "cell 3, site 99 (Ga3)", "r²SCAN": 5.28, "HSE06": 5.47, "DD-PBE0": 5.98, "HISS": 6.27, "HSE06, relaxed": 5.48}, {"member": "cell 4, site 120 (Ga3)", "r²SCAN": 5.14, "HSE06": 5.18, "DD-PBE0": 5.63, "HISS": 5.66, "HSE06, relaxed": 5.19}, {"member": "cell 4, site 93 (InGa3)", "r²SCAN": 5.29, "HSE06": 5.47, "DD-PBE0": 5.97, "HISS": 6.25, "HSE06, relaxed": 5.48}, {"member": "cell 5, site 73 (In2Ga)", "r²SCAN": 4.68, "HSE06": 4.86, "DD-PBE0": 5.35, "HSE06, relaxed": 4.91}, {"member": "cell 5, site 87 (In2Ga2)", "r²SCAN": 5.51, "DD-PBE0": 6.19, "HISS": 6.39}, {"member": "cell 6, site 160 (InGa3)", "r²SCAN": 5.79, "HSE06": 5.86, "DD-PBE0": 6.32, "HISS": 6.43, "HSE06, relaxed": 5.88}, {"member": "cell 6, site 92 (Ga2)", "r²SCAN": 5.38, "HSE06": 5.4, "DD-PBE0": 5.82, "HISS": 5.78, "HSE06, relaxed": 5.43}, {"member": "cell 7, site 105 (Ga3)", "r²SCAN": 5.76, "HSE06": 5.86, "DD-PBE0": 6.35, "HISS": 6.53, "HSE06, relaxed": 5.89}, {"member": "cell 7, site 131 (InGa2)", "r²SCAN": 5.68, "HSE06": 5.9, "DD-PBE0": 6.42, "HISS": 6.73, "HSE06, relaxed": 5.91}, {"member": "cell 8, site 115 (In2Ga)", "r²SCAN": 6.39, "HSE06": 6.73, "DD-PBE0": 7.28, "HISS": 7.7, "HSE06, relaxed": 6.72}, {"member": "cell 8, site 95 (In2Ga)", "r²SCAN": 6.0, "HSE06": 6.1, "DD-PBE0": 6.57, "HISS": 6.69, "HSE06, relaxed": 6.12}]}, {"quantity": "the formation energy at charge 0, in eV", "methods_and_checks": ["Plane-wave PAW DFT in our DFT code, in periodic amorphous cells of about 72 metal atoms that a learned potential quenched and r²SCAN relaxed. r²SCAN found the structures, and the hybrids are single points there. DD-PBE0 has 1/ε∞ of exact exchange, and HISS is a double range-separated hybrid. Each site is an O that was chosen at random, apart from its cell's others. \"HSE06, relaxed\" is no single point, but has each structure converged again in HSE06. At each charge DFT relaxed starting structures about the site. Where a first round of those gave a form of the wanted sort, with an even number of electrons, a learned potential proposed more. The lowest form of that sort was taken, which needn't be the lowest in the cell. Where hops were searched, it then settled, step by step, into any lower minimum that it reaches with its charge kept, either over less than 0.2 eV or, if that minimum is no hop away, by a way no higher than its lowest hop. The film wasn't annealed about it. At −1 it's the ion N³⁻ at the chosen O's site, or within 2.5 Å of it. At 0 that N has one hole, and at +1 it's bonded to a neighbouring O, wherever the two then lie. A lone N with two holes, or one that is bonded to several O, wasn't searched. A single hole counts as trapped if two atoms have at least 0.45 of its spin in r²SCAN, by Hirshfeld's moments. r²SCAN tends to spread a hole, and to distort the film too little about it. It may find none where a hybrid would, and the hybrids' single points may bind one too weakly. That, or a missed form, would make the correlation energy U too low. A formation energy has the Fermi level at the same method's conduction edge, counts N from ½N₂ and O from ½O₂ at rest, and has Kumagai and Oba's correction for a charge's images. A level (q/q′) is the Fermi level at which those charges' lowest forms tie. Unless they say otherwise, levels are counted from the same method's conduction edge in the perfect cell, with its atoms at rest, so a positive one is in the band. The valence edge is that cell's highest filled level, and a level under it means that the holes would rather be in the band. Two charges' forms may lie at different places, and what is calculated from both then includes the energy of that move. A site that has no such form, as one that traps nothing, has no value. At 30 sites of ten such defects in three compositions, r²SCAN's search was repeated with up to twice the starts and other random shakes. Of their 55 forms, 51 kept their energy within 0.05 eV. The other four differed by 0.3 to 0.5 eV (20 to 35% of r²SCAN's mean gap), two each way, so a search can miss a lower form. In cells four times as large, relaxed again in r²SCAN at the lower cutoff and with no new search, 55 formation energies moved by 0.13 eV, and 39 levels by 0.12 (root mean squares; both about 9% of that gap). Those of charged added O, of two holes and of two trapped electrons moved by up to 0.5. At the same structures, 16 r²SCAN levels differed in VASP by 0.04 eV, and 47 formation energies by 0.08 (root mean squares; 3 and 6% of that gap). From each method's conduction edge, 27 two-electron levels of added O, and of N, F or Cl in an O's place, lay on average 0.60 eV higher in r²SCAN than in the RPA with G₀W₀'s edge, and 0.42 higher in HSE06 (20 and 14% of G₀W₀'s gap). DD-PBE0's and HISS's differed from the RPA's by 2 and 4% of it (root mean squares). No energy or level of this defect in an amorphous film was compared with a measurement, so those and their trends with composition are unchecked. In crystals, the enthalpies of making Zn₃N₂, GaN and InN from their metals' oxides and N₂, with O₂ given off, were compared with measured ones, at 298 K and with r²SCAN's harmonic modes. HSE06's were 8% too low (0.39 eV for each N; a root mean square), which misses our bar of 0.2 eV, DD-PBE0's 8%, r²SCAN's 6% and HISS's 3%. HSE06's changes between metals were off by 22% of the measured changes, within our bar of 50%. In crystalline ZnO, the (0/−1) level's depth under the conduction edge was compared with a measured optical threshold. HSE06's was 45% too shallow (0.95 eV), which misses our bar of 0.3 eV, r²SCAN's 72%, DD-PBE0's 30% and HISS's 27%, though a threshold can overstate a level's depth. There HSE06 puts most of the neutral form's hole on N, as is observed. The level's change between oxides is unchecked. HSE06's gap of amorphous InGaZnO₄ is 21% under measured ones, and DD-PBE0's and HISS's are 8 to 9% over."], "members": [{"member": "cell 1, site 140 (In2Ga2)", "note": "Its own metals are InGa2.", "r²SCAN": 4.55, "HSE06": 4.57, "DD-PBE0": 4.57, "HISS": 4.62, "HSE06, relaxed": 4.56}, {"member": "cell 1, site 165 (InGa2)", "r²SCAN": 4.67, "HSE06": 4.74, "DD-PBE0": 4.74, "HISS": 4.79, "HSE06, relaxed": 4.73}, {"member": "cell 2, site 164 (In2Ga)", "r²SCAN": 4.51, "HSE06": 4.57, "DD-PBE0": 4.58, "HISS": 4.67, "HSE06, relaxed": 4.57}, {"member": "cell 2, site 166 (Ga4)", "r²SCAN": 5.14, "HSE06": 5.23, "DD-PBE0": 5.25, "HISS": 5.35, "HSE06, relaxed": 5.22}, {"member": "cell 3, site 164 (InGa2)", "r²SCAN": 4.71, "HSE06": 4.74, "DD-PBE0": 4.74, "HISS": 4.78, "HSE06, relaxed": 4.75}, {"member": "cell 3, site 99 (Ga3)", "r²SCAN": 4.29, "HSE06": 4.38, "DD-PBE0": 4.39, "HISS": 4.45, "HSE06, relaxed": 4.38}, {"member": "cell 4, site 120 (Ga3)", "r²SCAN": 4.3, "HSE06": 4.37, "DD-PBE0": 4.37, "HISS": 4.41, "HSE06, relaxed": 4.36}, {"member": "cell 4, site 93 (InGa3)", "note": "Its own metals are InGa2. ", "r²SCAN": 4.51, "HSE06": 4.66, "DD-PBE0": 4.69, "HISS": 4.88, "HSE06, relaxed": 4.65}, {"member": "cell 5, site 73 (In2Ga)", "r²SCAN": 4.43, "HSE06": 4.49, "DD-PBE0": 4.49, "HISS": 4.54, "HSE06, relaxed": 4.49}, {"member": "cell 5, site 87 (In2Ga2)", "note": "Its own metals are In2Ga.", "HISS": 6.0}, {"member": "cell 6, site 160 (InGa3)", "note": "Its own metals are Ga3.", "r²SCAN": 4.74, "HSE06": 4.82, "DD-PBE0": 4.83, "HISS": 4.9, "HSE06, relaxed": 4.82}, {"member": "cell 6, site 92 (Ga2)", "note": "Its own metals are Ga3.", "r²SCAN": 4.51, "HSE06": 4.6, "DD-PBE0": 4.61, "HISS": 4.7, "HSE06, relaxed": 4.6}, {"member": "cell 7, site 105 (Ga3)", "r²SCAN": 4.61, "HSE06": 4.67, "DD-PBE0": 4.68, "HISS": 4.74, "HSE06, relaxed": 4.67}, {"member": "cell 7, site 131 (InGa2)", "r²SCAN": 4.6, "HSE06": 4.69, "DD-PBE0": 4.7, "HISS": 4.79, "HSE06, relaxed": 4.68}, {"member": "cell 8, site 115 (In2Ga)", "r²SCAN": 4.64, "HSE06": 4.68, "DD-PBE0": 4.68, "HISS": 4.74, "HSE06, relaxed": 4.67}, {"member": "cell 8, site 95 (In2Ga)", "r²SCAN": 4.51, "HSE06": 4.55, "DD-PBE0": 4.55, "HISS": 4.61, "HSE06, relaxed": 4.55}]}, {"quantity": "the formation energy at charge −1, in eV", "methods_and_checks": ["Plane-wave PAW DFT in our DFT code, in periodic amorphous cells of about 72 metal atoms that a learned potential quenched and r²SCAN relaxed. r²SCAN found the structures, and the hybrids are single points there. DD-PBE0 has 1/ε∞ of exact exchange, and HISS is a double range-separated hybrid. Each site is an O that was chosen at random, apart from its cell's others. \"HSE06, relaxed\" is no single point, but has each structure converged again in HSE06. At each charge DFT relaxed starting structures about the site. Where a first round of those gave a form of the wanted sort, with an even number of electrons, a learned potential proposed more. The lowest form of that sort was taken, which needn't be the lowest in the cell. Where hops were searched, it then settled, step by step, into any lower minimum that it reaches with its charge kept, either over less than 0.2 eV or, if that minimum is no hop away, by a way no higher than its lowest hop. The film wasn't annealed about it. At −1 it's the ion N³⁻ at the chosen O's site, or within 2.5 Å of it. At 0 that N has one hole, and at +1 it's bonded to a neighbouring O, wherever the two then lie. A lone N with two holes, or one that is bonded to several O, wasn't searched. A single hole counts as trapped if two atoms have at least 0.45 of its spin in r²SCAN, by Hirshfeld's moments. r²SCAN tends to spread a hole, and to distort the film too little about it. It may find none where a hybrid would, and the hybrids' single points may bind one too weakly. That, or a missed form, would make the correlation energy U too low. A formation energy has the Fermi level at the same method's conduction edge, counts N from ½N₂ and O from ½O₂ at rest, and has Kumagai and Oba's correction for a charge's images. A level (q/q′) is the Fermi level at which those charges' lowest forms tie. Unless they say otherwise, levels are counted from the same method's conduction edge in the perfect cell, with its atoms at rest, so a positive one is in the band. The valence edge is that cell's highest filled level, and a level under it means that the holes would rather be in the band. Two charges' forms may lie at different places, and what is calculated from both then includes the energy of that move. A site that has no such form, as one that traps nothing, has no value. At 30 sites of ten such defects in three compositions, r²SCAN's search was repeated with up to twice the starts and other random shakes. Of their 55 forms, 51 kept their energy within 0.05 eV. The other four differed by 0.3 to 0.5 eV (20 to 35% of r²SCAN's mean gap), two each way, so a search can miss a lower form. In cells four times as large, relaxed again in r²SCAN at the lower cutoff and with no new search, 55 formation energies moved by 0.13 eV, and 39 levels by 0.12 (root mean squares; both about 9% of that gap). Those of charged added O, of two holes and of two trapped electrons moved by up to 0.5. At the same structures, 16 r²SCAN levels differed in VASP by 0.04 eV, and 47 formation energies by 0.08 (root mean squares; 3 and 6% of that gap). From each method's conduction edge, 27 two-electron levels of added O, and of N, F or Cl in an O's place, lay on average 0.60 eV higher in r²SCAN than in the RPA with G₀W₀'s edge, and 0.42 higher in HSE06 (20 and 14% of G₀W₀'s gap). DD-PBE0's and HISS's differed from the RPA's by 2 and 4% of it (root mean squares). No energy or level of this defect in an amorphous film was compared with a measurement, so those and their trends with composition are unchecked. In crystals, the enthalpies of making Zn₃N₂, GaN and InN from their metals' oxides and N₂, with O₂ given off, were compared with measured ones, at 298 K and with r²SCAN's harmonic modes. HSE06's were 8% too low (0.39 eV for each N; a root mean square), which misses our bar of 0.2 eV, DD-PBE0's 8%, r²SCAN's 6% and HISS's 3%. HSE06's changes between metals were off by 22% of the measured changes, within our bar of 50%. In crystalline ZnO, the (0/−1) level's depth under the conduction edge was compared with a measured optical threshold. HSE06's was 45% too shallow (0.95 eV), which misses our bar of 0.3 eV, r²SCAN's 72%, DD-PBE0's 30% and HISS's 27%, though a threshold can overstate a level's depth. There HSE06 puts most of the neutral form's hole on N, as is observed. The level's change between oxides is unchecked. HSE06's gap of amorphous InGaZnO₄ is 21% under measured ones, and DD-PBE0's and HISS's are 8 to 9% over."], "members": [{"member": "cell 1, site 140 (In2Ga2)", "r²SCAN": 3.75, "DD-PBE0": 3.06, "HISS": 3.26, "HSE06, relaxed": 3.43}, {"member": "cell 1, site 165 (InGa2)", "note": "Its own metals are In2Ga2.", "r²SCAN": 4.04, "HSE06": 3.83, "DD-PBE0": 3.43, "HISS": 3.64, "HSE06, relaxed": 3.79}, {"member": "cell 2, site 164 (In2Ga)", "note": "Its own metals are In2Ga2.", "r²SCAN": 3.78, "HSE06": 3.53, "DD-PBE0": 3.12, "HSE06, relaxed": 3.5}, {"member": "cell 2, site 166 (Ga4)", "r²SCAN": 4.2, "HSE06": 3.95, "DD-PBE0": 3.54, "HISS": 3.75, "HSE06, relaxed": 3.92}, {"member": "cell 3, site 164 (InGa2)", "note": "Its own metals are InGa3.", "r²SCAN": 4.19, "HSE06": 3.97, "DD-PBE0": 3.57, "HISS": 3.82, "HSE06, relaxed": 3.93}, {"member": "cell 3, site 99 (Ga3)", "HSE06": 3.29, "HISS": 3.08, "HSE06, relaxed": 3.25}, {"member": "cell 4, site 120 (Ga3)", "note": "Its own metals are Ga4.", "r²SCAN": 3.76, "HSE06": 3.51, "DD-PBE0": 3.09, "HISS": 3.27, "HSE06, relaxed": 3.48}, {"member": "cell 4, site 93 (InGa3)", "r²SCAN": 4.15, "HSE06": 3.98, "DD-PBE0": 3.6, "HISS": 3.93}, {"member": "cell 5, site 73 (In2Ga)", "note": "Its own metals are In3Ga.", "r²SCAN": 3.23, "HSE06": 2.99, "DD-PBE0": 2.58, "HISS": 2.76, "HSE06, relaxed": 2.95}, {"member": "cell 5, site 87 (In2Ga2)", "HSE06": 2.84, "DD-PBE0": 2.41, "HISS": 2.51, "HSE06, relaxed": 2.79}, {"member": "cell 6, site 160 (InGa3)", "r²SCAN": 3.2, "HSE06": 2.92, "DD-PBE0": 2.49, "HISS": 2.61}, {"member": "cell 6, site 92 (Ga2)", "note": "Its own metals are InGa3.", "r²SCAN": 3.83, "HSE06": 3.6, "DD-PBE0": 3.19, "HISS": 3.39, "HSE06, relaxed": 3.56}, {"member": "cell 7, site 105 (Ga3)", "note": "Its own metals are Ga4.", "r²SCAN": 3.91, "HSE06": 3.68, "DD-PBE0": 3.29, "HISS": 3.56, "HSE06, relaxed": 3.64}, {"member": "cell 7, site 131 (InGa2)", "r²SCAN": 4.21, "HSE06": 3.99, "DD-PBE0": 3.59, "HISS": 3.79, "HSE06, relaxed": 3.95}, {"member": "cell 8, site 115 (In2Ga)", "r²SCAN": 4.46, "HSE06": 4.28, "DD-PBE0": 3.89, "HISS": 4.21, "HSE06, relaxed": 4.24}, {"member": "cell 8, site 95 (In2Ga)", "note": "Its own metals are In2Ga2.", "r²SCAN": 3.94, "HSE06": 3.68, "DD-PBE0": 3.28, "HISS": 3.53, "HSE06, relaxed": 3.64}]}, {"quantity": "the energy of filling the same site's vacancy from ½N₂, from charge 0 to −1, with electrons at the conduction edge, in eV", "methods_and_checks": ["Plane-wave PAW DFT in our DFT code, in periodic amorphous cells of about 72 metal atoms that a learned potential quenched and r²SCAN relaxed. r²SCAN found the structures, and the hybrids are single points there. DD-PBE0 has 1/ε∞ of exact exchange, and HISS is a double range-separated hybrid. Each site is an O that was chosen at random, apart from its cell's others. \"HSE06, relaxed\" is no single point, but has each structure converged again in HSE06. At each charge DFT relaxed starting structures about the site. Where a first round of those gave a form of the wanted sort, with an even number of electrons, a learned potential proposed more. The lowest form of that sort was taken, which needn't be the lowest in the cell. Where hops were searched, it then settled, step by step, into any lower minimum that it reaches with its charge kept, either over less than 0.2 eV or, if that minimum is no hop away, by a way no higher than its lowest hop. The film wasn't annealed about it. At −1 it's the ion N³⁻ at the chosen O's site, or within 2.5 Å of it. At 0 that N has one hole, and at +1 it's bonded to a neighbouring O, wherever the two then lie. A lone N with two holes, or one that is bonded to several O, wasn't searched. A single hole counts as trapped if two atoms have at least 0.45 of its spin in r²SCAN, by Hirshfeld's moments. r²SCAN tends to spread a hole, and to distort the film too little about it. It may find none where a hybrid would, and the hybrids' single points may bind one too weakly. That, or a missed form, would make the correlation energy U too low. A formation energy has the Fermi level at the same method's conduction edge, counts N from ½N₂ and O from ½O₂ at rest, and has Kumagai and Oba's correction for a charge's images. A level (q/q′) is the Fermi level at which those charges' lowest forms tie. Unless they say otherwise, levels are counted from the same method's conduction edge in the perfect cell, with its atoms at rest, so a positive one is in the band. The valence edge is that cell's highest filled level, and a level under it means that the holes would rather be in the band. Two charges' forms may lie at different places, and what is calculated from both then includes the energy of that move. A site that has no such form, as one that traps nothing, has no value. At 30 sites of ten such defects in three compositions, r²SCAN's search was repeated with up to twice the starts and other random shakes. Of their 55 forms, 51 kept their energy within 0.05 eV. The other four differed by 0.3 to 0.5 eV (20 to 35% of r²SCAN's mean gap), two each way, so a search can miss a lower form. In cells four times as large, relaxed again in r²SCAN at the lower cutoff and with no new search, 55 formation energies moved by 0.13 eV, and 39 levels by 0.12 (root mean squares; both about 9% of that gap). Those of charged added O, of two holes and of two trapped electrons moved by up to 0.5. At the same structures, 16 r²SCAN levels differed in VASP by 0.04 eV, and 47 formation energies by 0.08 (root mean squares; 3 and 6% of that gap). From each method's conduction edge, 27 two-electron levels of added O, and of N, F or Cl in an O's place, lay on average 0.60 eV higher in r²SCAN than in the RPA with G₀W₀'s edge, and 0.42 higher in HSE06 (20 and 14% of G₀W₀'s gap). DD-PBE0's and HISS's differed from the RPA's by 2 and 4% of it (root mean squares). No energy or level of this defect in an amorphous film was compared with a measurement, so those and their trends with composition are unchecked. In crystals, the enthalpies of making Zn₃N₂, GaN and InN from their metals' oxides and N₂, with O₂ given off, were compared with measured ones, at 298 K and with r²SCAN's harmonic modes. HSE06's were 8% too low (0.39 eV for each N; a root mean square), which misses our bar of 0.2 eV, DD-PBE0's 8%, r²SCAN's 6% and HISS's 3%. HSE06's changes between metals were off by 22% of the measured changes, within our bar of 50%. In crystalline ZnO, the (0/−1) level's depth under the conduction edge was compared with a measured optical threshold. HSE06's was 45% too shallow (0.95 eV), which misses our bar of 0.3 eV, r²SCAN's 72%, DD-PBE0's 30% and HISS's 27%, though a threshold can overstate a level's depth. There HSE06 puts most of the neutral form's hole on N, as is observed. The level's change between oxides is unchecked. HSE06's gap of amorphous InGaZnO₄ is 21% under measured ones, and DD-PBE0's and HISS's are 8 to 9% over."], "members": [{"member": "cell 1, site 140 (In2Ga2)", "r²SCAN": -0.2, "HSE06": -0.19, "DD-PBE0": -0.68, "HISS": -0.81, "HSE06, relaxed": -0.23}, {"member": "cell 1, site 165 (InGa2)", "r²SCAN": -0.33, "HSE06": -0.41, "DD-PBE0": -0.9, "HISS": -1.08, "HSE06, relaxed": -0.44}, {"member": "cell 2, site 164 (In2Ga)", "r²SCAN": 0.08, "HSE06": 0.02, "DD-PBE0": -0.49, "HISS": -0.66, "HSE06, relaxed": -0.01}, {"member": "cell 2, site 166 (Ga4)", "r²SCAN": 0.47, "HSE06": 0.31, "DD-PBE0": -0.18, "HISS": -0.32, "HSE06, relaxed": 0.28}, {"member": "cell 3, site 164 (InGa2)", "r²SCAN": 0.17, "HSE06": 0.22, "DD-PBE0": -0.21, "HISS": -0.19, "HSE06, relaxed": 0.19}, {"member": "cell 3, site 99 (Ga3)", "r²SCAN": -0.82, "HSE06": -0.91, "DD-PBE0": -1.42, "HISS": -1.7, "HSE06, relaxed": -0.92}, {"member": "cell 4, site 120 (Ga3)", "r²SCAN": -0.76, "HSE06": -0.79, "DD-PBE0": -1.27, "HISS": -1.41, "HSE06, relaxed": -0.82}, {"member": "cell 5, site 73 (In2Ga)", "r²SCAN": -0.11, "HSE06": -0.24, "DD-PBE0": -0.76, "HISS": -1.05, "HSE06, relaxed": -0.29}, {"member": "cell 5, site 87 (In2Ga2)", "r²SCAN": -0.85, "HSE06": -0.92, "DD-PBE0": -1.43, "HISS": -1.73, "HSE06, relaxed": -0.97}, {"member": "cell 6, site 160 (InGa3)", "r²SCAN": -1.57, "HSE06": -1.67, "DD-PBE0": -2.19, "HISS": -2.48, "HSE06, relaxed": -1.7}, {"member": "cell 6, site 92 (Ga2)", "r²SCAN": 0.83, "HSE06": 0.77, "DD-PBE0": 0.29, "HISS": 0.15, "HSE06, relaxed": 0.74}, {"member": "cell 7, site 105 (Ga3)", "r²SCAN": -0.14, "HSE06": -0.15, "DD-PBE0": -0.6, "HISS": -0.68, "HSE06, relaxed": -0.19}, {"member": "cell 7, site 131 (InGa2)", "r²SCAN": 0.52, "HSE06": 0.49, "DD-PBE0": 0.02, "HISS": -0.13, "HSE06, relaxed": 0.46}, {"member": "cell 8, site 115 (In2Ga)", "r²SCAN": 0.98, "HSE06": 0.96, "DD-PBE0": 0.48, "HISS": 0.38, "HSE06, relaxed": 0.94}, {"member": "cell 8, site 95 (In2Ga)", "r²SCAN": 0.23, "HSE06": 0.28, "DD-PBE0": -0.16, "HISS": -0.17, "HSE06, relaxed": 0.24}], "agreement": {"margin": 0.05, "all methods": {"on_each_member's_sign": {"agree": 10, "disagree": 5}, "on_each_pair's_order": {"agree": 94, "disagree": 3, "too_close_to_tell": 8}}, "HSE06 against r²SCAN": {"on_each_member's_sign": {"agree": 14, "disagree": 0, "too_close_to_tell": 1}, "on_each_pair's_order": {"agree": 99, "disagree": 0, "too_close_to_tell": 6}, "mean_difference": -0.0487, "mean_absolute_difference_as_percent_of_the_mean_size": 11.8, "mean_absolute_difference_in_changes_between_members_as_percent_of_their_mean_size": 8.8}, "DD-PBE0 against r²SCAN": {"on_each_member's_sign": {"agree": 10, "disagree": 4, "too_close_to_tell": 1}, "on_each_pair's_order": {"agree": 98, "disagree": 1, "too_close_to_tell": 6}, "mean_difference": -0.533, "mean_absolute_difference_as_percent_of_the_mean_size": 99.3, "mean_absolute_difference_in_changes_between_members_as_percent_of_their_mean_size": 12.3}, "HISS against r²SCAN": {"on_each_member's_sign": {"agree": 10, "disagree": 5}, "on_each_pair's_order": {"agree": 95, "disagree": 3, "too_close_to_tell": 7}, "mean_difference": -0.692, "mean_absolute_difference_as_percent_of_the_mean_size": 128.8, "mean_absolute_difference_in_changes_between_members_as_percent_of_their_mean_size": 25.5}, "HSE06, relaxed against r²SCAN": {"on_each_member's_sign": {"agree": 14, "disagree": 0, "too_close_to_tell": 1}, "on_each_pair's_order": {"agree": 98, "disagree": 1, "too_close_to_tell": 6}, "mean_difference": -0.0813, "mean_absolute_difference_as_percent_of_the_mean_size": 15.9, "mean_absolute_difference_in_changes_between_members_as_percent_of_their_mean_size": 8.8}}}, {"quantity": "the energy of filling the same site's vacancy from ½N₂, from charge +2 to −1, with electrons at the conduction edge, in eV", "methods_and_checks": ["Plane-wave PAW DFT in our DFT code, in periodic amorphous cells of about 72 metal atoms that a learned potential quenched and r²SCAN relaxed. r²SCAN found the structures, and the hybrids are single points there. DD-PBE0 has 1/ε∞ of exact exchange, and HISS is a double range-separated hybrid. Each site is an O that was chosen at random, apart from its cell's others. \"HSE06, relaxed\" is no single point, but has each structure converged again in HSE06. At each charge DFT relaxed starting structures about the site. Where a first round of those gave a form of the wanted sort, with an even number of electrons, a learned potential proposed more. The lowest form of that sort was taken, which needn't be the lowest in the cell. Where hops were searched, it then settled, step by step, into any lower minimum that it reaches with its charge kept, either over less than 0.2 eV or, if that minimum is no hop away, by a way no higher than its lowest hop. The film wasn't annealed about it. At −1 it's the ion N³⁻ at the chosen O's site, or within 2.5 Å of it. At 0 that N has one hole, and at +1 it's bonded to a neighbouring O, wherever the two then lie. A lone N with two holes, or one that is bonded to several O, wasn't searched. A single hole counts as trapped if two atoms have at least 0.45 of its spin in r²SCAN, by Hirshfeld's moments. r²SCAN tends to spread a hole, and to distort the film too little about it. It may find none where a hybrid would, and the hybrids' single points may bind one too weakly. That, or a missed form, would make the correlation energy U too low. A formation energy has the Fermi level at the same method's conduction edge, counts N from ½N₂ and O from ½O₂ at rest, and has Kumagai and Oba's correction for a charge's images. A level (q/q′) is the Fermi level at which those charges' lowest forms tie. Unless they say otherwise, levels are counted from the same method's conduction edge in the perfect cell, with its atoms at rest, so a positive one is in the band. The valence edge is that cell's highest filled level, and a level under it means that the holes would rather be in the band. Two charges' forms may lie at different places, and what is calculated from both then includes the energy of that move. A site that has no such form, as one that traps nothing, has no value. At 30 sites of ten such defects in three compositions, r²SCAN's search was repeated with up to twice the starts and other random shakes. Of their 55 forms, 51 kept their energy within 0.05 eV. The other four differed by 0.3 to 0.5 eV (20 to 35% of r²SCAN's mean gap), two each way, so a search can miss a lower form. In cells four times as large, relaxed again in r²SCAN at the lower cutoff and with no new search, 55 formation energies moved by 0.13 eV, and 39 levels by 0.12 (root mean squares; both about 9% of that gap). Those of charged added O, of two holes and of two trapped electrons moved by up to 0.5. At the same structures, 16 r²SCAN levels differed in VASP by 0.04 eV, and 47 formation energies by 0.08 (root mean squares; 3 and 6% of that gap). From each method's conduction edge, 27 two-electron levels of added O, and of N, F or Cl in an O's place, lay on average 0.60 eV higher in r²SCAN than in the RPA with G₀W₀'s edge, and 0.42 higher in HSE06 (20 and 14% of G₀W₀'s gap). DD-PBE0's and HISS's differed from the RPA's by 2 and 4% of it (root mean squares). No energy or level of this defect in an amorphous film was compared with a measurement, so those and their trends with composition are unchecked. In crystals, the enthalpies of making Zn₃N₂, GaN and InN from their metals' oxides and N₂, with O₂ given off, were compared with measured ones, at 298 K and with r²SCAN's harmonic modes. HSE06's were 8% too low (0.39 eV for each N; a root mean square), which misses our bar of 0.2 eV, DD-PBE0's 8%, r²SCAN's 6% and HISS's 3%. HSE06's changes between metals were off by 22% of the measured changes, within our bar of 50%. In crystalline ZnO, the (0/−1) level's depth under the conduction edge was compared with a measured optical threshold. HSE06's was 45% too shallow (0.95 eV), which misses our bar of 0.3 eV, r²SCAN's 72%, DD-PBE0's 30% and HISS's 27%, though a threshold can overstate a level's depth. There HSE06 puts most of the neutral form's hole on N, as is observed. The level's change between oxides is unchecked. HSE06's gap of amorphous InGaZnO₄ is 21% under measured ones, and DD-PBE0's and HISS's are 8 to 9% over."], "members": [{"member": "cell 1, site 140 (In2Ga2)", "r²SCAN": 0.64, "HSE06": 0.14, "DD-PBE0": -1.21, "HISS": -1.15, "HSE06, relaxed": 0.06}, {"member": "cell 1, site 165 (InGa2)", "r²SCAN": 1.28, "HSE06": 0.94, "DD-PBE0": -0.36, "HISS": -0.19, "HSE06, relaxed": 0.87}, {"member": "cell 2, site 164 (In2Ga)", "r²SCAN": -0.98, "HSE06": -1.45, "DD-PBE0": -2.78, "HISS": -2.75, "HSE06, relaxed": -1.53}, {"member": "cell 2, site 166 (Ga4)", "r²SCAN": 0.42, "HSE06": 0.0, "DD-PBE0": -1.31, "HISS": -1.14, "HSE06, relaxed": -0.08}, {"member": "cell 3, site 164 (InGa2)", "r²SCAN": 1.76, "HSE06": 1.41, "DD-PBE0": 0.14, "HISS": 0.35, "HSE06, relaxed": 1.31}, {"member": "cell 3, site 99 (Ga3)", "r²SCAN": -0.63, "HSE06": -1.04, "DD-PBE0": -2.37, "HISS": -2.36, "HSE06, relaxed": -1.14}, {"member": "cell 4, site 120 (Ga3)", "r²SCAN": -0.14, "HSE06": -0.51, "DD-PBE0": -1.83, "HISS": -1.72, "HSE06, relaxed": -0.59}, {"member": "cell 5, site 73 (In2Ga)", "r²SCAN": 0.0, "HSE06": -0.6, "DD-PBE0": -1.97, "HISS": -2.03, "HSE06, relaxed": -0.72}, {"member": "cell 5, site 87 (In2Ga2)", "r²SCAN": -1.22, "HSE06": -1.77, "DD-PBE0": -3.16, "HSE06, relaxed": -1.89}, {"member": "cell 6, site 160 (InGa3)", "r²SCAN": -1.14, "HSE06": -1.68, "DD-PBE0": -3.07, "HISS": -3.29, "HSE06, relaxed": -1.77}, {"member": "cell 6, site 92 (Ga2)", "r²SCAN": -1.15, "HSE06": -1.67, "DD-PBE0": -3.04, "HISS": -3.13, "HSE06, relaxed": -1.76}, {"member": "cell 7, site 105 (Ga3)", "r²SCAN": 0.53, "HSE06": 0.17, "DD-PBE0": -1.13, "HISS": -0.99, "HSE06, relaxed": 0.07}, {"member": "cell 7, site 131 (InGa2)", "r²SCAN": -0.07, "HSE06": -0.55, "DD-PBE0": -1.92, "HISS": -2.0, "HSE06, relaxed": -0.65}, {"member": "cell 8, site 115 (In2Ga)", "r²SCAN": -0.2, "HSE06": -0.62, "DD-PBE0": -1.94, "HISS": -1.8, "HSE06, relaxed": -0.72}, {"member": "cell 8, site 95 (In2Ga)", "r²SCAN": 0.03, "HSE06": -0.36, "DD-PBE0": -1.66, "HISS": -1.49, "HSE06, relaxed": -0.48}]}]}